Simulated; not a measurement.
{"formula": "ErGa3", "space_group": "Pm-3m", "property": "orbital make-up of the electronic states", "method": {"name": "r²SCAN, with Löwdin's projections of the states", "program": "our DFT code", "known_error": "In our tests on 61 crystals, our DFT code and VASP agreed within 0.05 eV on a centre and 1 point on a share nine times in ten, but another choice of orbitals often changes a share by 10 to 60% of itself, and typically moves a centre by 0.1 eV, or by 0.3 for an early metal's d and 0.7 for a metal's p."}, "notes": ["Our DFT code projects the states on free atoms' orbitals, made orthogonal by Löwdin's method, and our own script averages over energy, so counts and shares are approximate.", "A shell's centre is the mean energy of the middle 80% of its filled states, over all its element's atoms, and its marks are the means around their 10% and 90% points. Its count includes its share of the bonds, so a formally empty shell has one too.", "Energies are from the Fermi level, and states are counted down to −17 eV. A shell may have gaps between its marks, so its centre is a mean and needn't be a level. Weight in a distant band can pull a mark far out, and the centre too.", "Densities of states are of both spins, and are converged to about 5%, except beside narrow peaks and in dips. Those at the Fermi level are averaged over about 0.1 eV, so beside a steep edge they take in its tail.", "The rest of the states lies in shells that aren't named, such as most elements' outer s, or in no orbital, as between the atoms. Most metals' empty p shells aren't projected on, so their neighbours' counts and shares take in part of that weight.", "The d shell of Er is wide enough to take in part of the neighbours' states, so its weight in the filled states and at the Fermi level can be too high.", "The remaining notes are on the crystal's structure and ground state.", "A real form can lie above another if it is made at high pressure or temperature. DFT can also misrank two forms, as r²SCAN puts rutile above anatase, and hcp Co above bcc.", "Er is calculated as trivalent, with its 4f electrons held in the core, so their moment and levels are left out. Its PAW file is pslibrary's, regenerated with an added f projector that was set by agreement with VASP."], "caution": "The crystal's structure or ground state is in some doubt; see the notes after the results.", "values": {"filled_shells": {"Er 5d": {"electrons_per_atom": 2.5, "centre_eV": -2.81, "lower_mark_eV": -6.9, "upper_mark_eV": -0.5}, "Ga 4s": {"electrons_per_atom": 1.1, "centre_eV": -6.15, "lower_mark_eV": -9.4, "upper_mark_eV": -2.2}, "Ga 4p": {"electrons_per_atom": 1.9, "centre_eV": -3.38, "lower_mark_eV": -8.1, "upper_mark_eV": -0.8}}, "states_at_the_fermi_level_per_eV_per_atom": 0.42, "mean_states_per_eV_per_atom_in_ranges_from_the_fermi_level": {"−1.5 to 0 eV": 0.38, "−0.3 to 0 eV": 0.45, "0 to 0.3 eV": 0.33, "0 to 1.5 eV": 0.36}, "shares_at_the_fermi_level_percent": {"Ga 4p": 47, "Er 5d": 26, "Ga 4s": 23, "the rest": 4}, "states_at_the_fermi_level_per_eV_per_atom_of_its_element": {"Er 5d": 0.44, "Ga 4s": 0.13, "Ga 4p": 0.26}}, "structure": {"cell": {"a": 4.204}, "sites": [["Er", "1a", 0, 0, 0], ["Ga", "3c", 0, 0.5, 0.5]], "relaxed_in": "r²SCAN", "starting_structure": "a measured one from the Crystallography Open Database"}, "ground_state": {"method": "r²SCAN", "program": "our DFT code", "energy_above_hull_meV_per_atom": 16, "magnetic_order_without_4f_moments": "none"}, "notes_on_the_results": {"notes": ["Within 1.5 eV of the Fermi level the density of states, per eV and atom and averaged over about 0.1 eV, is highest (0.63) at the lower end of that range. Within 1.5 eV of the Fermi level it is lowest (0.19) at +0.40 eV.", "The remaining notes are on the crystal's structure and ground state.", "The crystal lies 16 meV per atom above another structure of this formula, one built by analogy with a form of DyGa₃, in space group P6_3/mmc."]}, "run_times": {"this_property": ["Our DFT code, r²SCAN single point with density of states (4 atoms, 9×9×9 k-mesh, 16×16×16 k-mesh for the density of states): 9 s on 4 vCPUs (AMD EPYC)."]}}